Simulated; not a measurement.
{"formula": "Fr2KCu2Cl6", "space_group": "C2/m", "property": "electric field gradients and quadrupole couplings", "method": {"name": "r²SCAN+rVV10", "program": "dft", "known_error": "In our tests on 74 crystals, none a known magnet or with a U, 83 quadrupole couplings lay typically 10% from the measured ones, but small ones can be far off, and in four salts with nearly degenerate d orbitals Fe's Mössbauer splittings were mostly 1.6 to 3 times too large."}, "notes": ["The gradients are for atoms at rest. Vzz is the tensor's principal value of largest size. A coupling is the size of eQVzz/h, for the isotope's tabulated quadrupole moment Q (Stone, IAEA, INDC(NDS)-0833, 2021). A site's number counts its element's sites in the structure's order.", "We haven't compared a gradient at Fr with measurement, so the known error doesn't cover it.", "The gradients are those of the magnetic state, whose order, uneven filling of the orbitals or slight distortion can give a site a gradient or an asymmetry that the structure's symmetry forbids. Where it makes a site's atoms differ, the largest is given. An NQR line leaves out the hyperfine field of that order, which would split it.", "The values leave out spin–orbit coupling.", "The remaining notes are on the crystal's structure and ground state.", "Nearly all the compounds of Fr from which the hull is built are copies of like elements' compounds, so a missing competing phase is likelier than usual.", "r²SCAN binds monovalent Cu in halides too weakly against divalent Cu and the metal, by 0.3 to 0.5 eV for each Cu atom in our tests against measurement. So it makes the real CuCl, CuBr and CuI unstable, and halides with less Cu too stable.", "Without a U, r²SCAN+rVV10 can turn an insulating oxide or halide with moments into a metal.", "r²SCAN+rVV10 can give a metal moments that are too large, or that the real one lacks, and can choose the wrong order."], "caution": "The crystal's structure or ground state is in some doubt; see the notes after the results.", "values": {"sites": {"Fr": {"Vzz_1e21_V_per_m2": -4.22, "asymmetry": 0.61}, "K": {"Vzz_1e21_V_per_m2": -1.26, "asymmetry": 0.68, "isotope": "39K", "quadrupole_coupling_size_MHz": 1.84, "highest_NQR_line_MHz": 0.988}, "Cu": {"Vzz_1e21_V_per_m2": -3.39, "asymmetry": 0.33, "Vzz_axis": "at 22° to its shortest bond (to Cl)", "isotope": "63Cu", "quadrupole_coupling_size_MHz": 18.0, "highest_NQR_line_MHz": 9.18}, "Cl1": {"Vzz_1e21_V_per_m2": 7.73, "asymmetry": 0.35, "isotope": "35Cl", "quadrupole_coupling_size_MHz": 15.3, "highest_NQR_line_MHz": 7.79}, "Cl2": {"Vzz_1e21_V_per_m2": 10.8, "asymmetry": 0.1, "isotope": "35Cl", "quadrupole_coupling_size_MHz": 21.4, "highest_NQR_line_MHz": 10.7}}}, "structure": {"cell": {"a": 13.26, "b": 7.385, "c": 8.044, "beta": 117.91}, "sites": [["Fr", "4i", 0.2239, 0, 0.7121], ["K", "2a", 0, 0, 0], ["Cu", "4i", 0.4424, 0, 0.302], ["Cl", "4i", 0.2579, 0, 0.1975], ["Cl", "8j", 0.0428, 0.26, 0.3134]], "relaxed_in": "r²SCAN+rVV10", "starting_structure": "a guess, made by putting other elements into another crystal's structure, with its cell estimated from like compounds, by learned potentials and a fit to DFT's volumes"}, "ground_state": {"method": "r²SCAN+rVV10", "program": "dft", "energy_above_hull_meV_per_atom": 40, "magnetic_order": "ferromagnetic", "kind_of_order_is_decided_in_this_method": false}, "notes_on_the_results": {"notes": ["By Löwdin's projections, Cu's d orbitals hold 9.59 electrons, and dxy + dx²−y² − (dxz + dyz)/2 − dz² is 0.00, with z along the axis of Vzz. These counts move charge from anions to cations, so they compare only between sites with like neighbours, and to about 0.03 electron. A positive imbalance makes Vzz more positive, but uneven p orbitals, which aren't counted, often outweigh it.", "At Fr, K, Cl1 and Cl2, a coarser mesh of k-points may change the gradient by up to a quarter, or by 0.04 × 10²¹ V/m² where it is small.", "The remaining notes are on the crystal's structure and ground state.", "The crystal's relaxation moved far from the starting structure.", "The magnetic order is undecided, since the lowest states are too close to rank with confidence.", "The ground state's Fermi level lies about 0.2 eV above a gap of about 0.5 eV, with 1 electron between them for every 11 atoms, and about 0.2 eV below a gap of about 3.2 eV, with 1 hole between them for every 11 atoms."]}, "run_times": {"this_property": ["r²SCAN+rVV10 single point with electric field gradients, 2 runs (11 atoms, spin-polarised): 43 s (288 k-points) and 3.0 min (560 k-points) on 16 vCPUs.", "r²SCAN+rVV10 single point (11 atoms, 288 k-points, spin-polarised): 2.1 min on 16 vCPUs (Intel Xeon).", "Together these used 94 vCPU-minutes."]}}